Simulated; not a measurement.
{"formula": "Zn2Te3O8", "space_group": "C2/c", "property": "point defect", "of": {"defect": "interstitial Zn"}, "method": {"name": "r²SCAN supercell at one k-point, searched from several starting structures in PBEsol, corrected for its size, and set against HSE06's band edges", "program": "VASP 6.6.1, with our DFT code for the band edges and the permittivity, and pydefect 0.10.1 for the correction", "known_error": "This sort of defect wasn't checked systematically, but donors' levels deeper than 0.1 eV were 0.4 eV from measured ones on average, and anion vacancies' 0.6 eV; formation energies were 0.5 eV off for Schottky and Frenkel pairs, nearly all in halides, and a like calculation of neutral oxygen vacancies was 0.8 eV off."}, "notes": ["Charges from +2 to −2 were calculated, in a supercell of 78 atoms whose images lie 10.0 Å apart. There, at one mean-value k-point, away from Γ, VASP relaxed ten defect structures with PBEsol, and then, with r²SCAN, the best at each charge that the defect held. A relaxation stops, often at its first step in the second functional, once it is predicted to gain under 4 meV more in the first or 8 meV in the second, and that gain is counted. One that runs out of steps may have up to 50 meV left. The size correction (after Kumagai and Oba) uses a static permittivity of 10 to 29 by axis.", "The band edges are HSE06's, by our DFT code, 4.8 eV apart. Aligned by the mean electrostatic potential, HSE06's valence-band top lies 0.59 eV below r²SCAN's, and its conduction-band bottom 0.30 eV above r²SCAN's, whose gap is 3.87 eV with the supercell's settings. These values leave out spin–orbit coupling, which narrows the ground state's gap by 0.03 eV. Unless it is said below, a deep level stays put while those edges move, so its depth changes by that edge's shift.", "Each charge's spin was chosen at a k-point that splits degenerate levels, and in PBEsol unless another came close there, so a higher one may be the true one. Only its likeliest places were calculated, so a lower one may have been missed. Only the nearest neighbours are listed, so longer bonds may be left out.", "The remaining notes are on the crystal's structure and ground state.", "The gap in r²SCAN is typically 20 to 30% too narrow, by our tests."], "caution": "Some of these results are doubtful; see the notes after them.", "values": {"stable_charges": null, "transition_levels": null, "formation_energy_with_fermi_level_at_valence_band_top_eV": null, "formation_energy_with_fermi_level_in_mid_gap_eV": null}, "structure": {"cell": {"a": 12.696, "b": 5.192, "c": 11.833, "beta": 99.71}, "sites": [["Zn", "8f", 0.2275, 0.2197, 0.3427], ["Te", "4e", 0, 0.8664, 0.25], ["Te", "8f", 0.1368, 0.2035, 0.0534], ["O", "8f", 0.0815, 0.0908, 0.3545], ["O", "8f", 0.1133, 0.1037, 0.6411], ["O", "8f", 0.1971, 0.388, 0.1863], ["O", "8f", 0.2355, 0.5179, 0.4624]], "relaxed_in": "r²SCAN", "starting_structure": "a measured one from the Crystallography Open Database"}, "ground_state": {"method": "r²SCAN", "program": "our DFT code", "energy_above_hull_meV_per_atom": 0, "magnetic_order": "none"}, "notes_on_the_results": {"notes": ["The defect's levels aren't settled, since at a charge of −2 the whole cell rearranged. Started from the same rearrangement, the perfect supercell gains nothing that matters in PBEsol, so the rearrangement is the defect's own, and reaches too far for this cell.", "The study goes on without counting those runs of the defect, so none of the numbers below is settled. That leaves no calculated state at a charge of −2, though one there may be stable. It may lie far lower, so any formation energy below may be far too high, and any charge beyond those that were calculated is a guess. As the Fermi level rises through the gap, the defect's charge goes from +2 to 0, then −1. (+2/0) lies 2.73 eV above the valence-band top and 2.02 eV below the conduction-band bottom. It takes more than one electron at once (negative U), and there the charge +1 lies 0.18 eV higher. (0/−1) lies 3.48 eV above the valence-band top and 1.27 eV below the conduction-band bottom.", "At a charge of +2, it has 3 O at 2.02 to 2.05 Å. At a charge of 0, it has 3 O at 1.97 to 2.13 Å, and one O atom has moved 1.1 Å away from it. At a charge of −1, with one unpaired electron and 51% of the atoms' spin on one Te, it has 3 O at 1.93 to 2.12 Å, and one O atom has moved 1.4 Å away from it.", "Formation energy, not settled: 2.44 eV with the Fermi level in mid-gap (−2.32 eV at the valence-band top and 1.87 eV at the conduction-band bottom), under the conditions of growth that favour the defect most, with a chemical potential, counted from the element at 0 K, of −1.59 eV for Zn, in equilibrium with elemental Te and solid ZnTeO₃ from the Materials Project. Under the conditions that favour it least, it costs 0.87 eV more. Where the energy is below zero, the defect would form until it had moved the Fermi level.", "At a charge of 0 the defect can capture a hole from the valence-band top, which frees 2.54 eV. Its luminescence isn't settled, since its levels aren't, so these numbers are only for information. The atoms then rearrange, by 20.1 amu^½ Å in mass-weighted distance, and give 1.86 eV to phonons, so the emission peaks at 0.68 eV. Of that relaxation, 0.26 eV is the correction for the cell's size, mostly for the ions' polarisation beyond it. The motion and its forces are only those within the cell. An atom moves by 1.5 Å or more, so that distance is too long if a like site lies nearer. By the forces that set off that motion, the phonons' mean energy is 20 meV, and so the Huang–Rhys factor is 95. That makes the band 0.45 eV wide at half its height in the cold, and 0.75 eV at 300 K. The two states' parabolas cross 0.06 eV up, which is the classical barrier to capture without light. Any error in HSE06's gap passes into these energies. This capture is at the level (+1/0), 2.54 eV above the valence-band top and 2.21 eV below the conduction-band bottom. That isn't among the levels above, since the state at a charge of +1 misses being stable by 0.18 eV where it comes nearest. In that state, with one unpaired electron and 54% of the atoms' spin on one Te, it has 3 O at 1.95 to 2.09 Å.", "At a charge of −2 at least one starting structure didn't settle, or rearranged the whole cell, and is left out.", "These further numbers aren't settled. A state at a charge of −2 isn't counted, since the whole cell rearranged. If it is counted, then by r²SCAN's own states, at +2, +1, 0, −1 and −2, (0/−2) lies 1.36 eV below the conduction-band bottom."]}, "run_times": {"this_property": ["Our DFT code, r²SCAN single point (26 atoms, 24 k-points): 10 s on 4 vCPUs (AMD EPYC 9R45).", "Our DFT code, HSE06 single point with band energies (26 atoms, 16 k-points, bands at 4 k-points): 2.2 min on 16 vCPUs (AMD EPYC).", "Our DFT code, r²SCAN single point with band energies (26 atoms, 60 k-points, bands at 4 k-points): 21 s on 4 vCPUs (Intel Xeon 6975P-C).", "Our DFT code, r²SCAN DFPT Γ-point phonons, permittivity and Born charges with their ground state (26 atoms, 24 k-points, further k-points of its own for the field's response): 78 s on 16 vCPUs (Intel Xeon).", "pydefect, finite-size charge corrections, 14 runs: 2 to 4 s each on 4 vCPUs (AMD EPYC), summing to 42 s.", "Its runs, timed or not, include those on the perfect crystal, and any on an element, but not those behind its hull of competing phases."]}}